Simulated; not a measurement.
{"formula": "LaPd3", "space_group": "Pm-3m", "property": "core-level binding energy in X-ray photoemission", "of": {"line": "La 3d5/2"}, "method": {"name": "HSE06 without the valence electrons' spin–orbit coupling, with a core electron lifted to the Fermi level on one atom in a supercell of 32 atoms, and the valence electrons relaxed (ΔSCF)", "program": "dft", "known_error": "In our tests without moments, this calculation in HSE06 put 15 measured lines of elements past Ti too low by 0.4 to 2.8 eV, so only differences between one element's crystals should be set against measurements."}, "notes": ["A real line of La is often split, since a hole can change the filling of the f shell or couple to it, and this gives only one energy for it.", "The energies are the calculation's own, with no measured line to set their scale. In the supercell, the DFT code's search for a lower state of the electrons was off. Satellites, vibrations and surfaces are left out."], "caution": "The crystal's structure or ground state is in some doubt; see the notes after the results.", "values": {"binding_energy_from_the_fermi_level_eV": 828.05, "counted_from": "the Fermi level"}, "structure": {"cell": {"a": 4.201}, "sites": [["La", "1a", 0, 0, 0], ["Pd", "3c", 0, 0.5, 0.5]], "relaxed_in": "r²SCAN", "starting_structure": "a measured one from the Crystallography Open Database"}, "ground_state": {"method": "r²SCAN", "program": "dft", "energy_above_hull_meV_per_atom": 0, "magnetic_order": "none"}, "notes_on_the_results": {"notes": ["The same calculation in plain r²SCAN gives 829.60 eV. Part of that difference is the core's own, and alike in all of the element's crystals.", "The remaining notes are on the crystal's structure and ground state.", "Learned potentials relaxed some other structures of this formula and put them higher, and DFT didn't calculate them, so one may still be lower."]}, "run_times": {"this_property": ["HSE06 single point (4 atoms, 432 k-points): 20 s on 16 vCPUs (AMD EPYC).", "HSE06 ΔSCF core-level binding energy from a ground state and a spin-polarised core-hole run (32 atoms, 54 k-points): 17 min on 32 vCPUs (AMD EPYC).", "r²SCAN single point (4 atoms, 432 k-points): 2 s on 4 vCPUs (AMD EPYC).", "r²SCAN ΔSCF core-level binding energy from a ground state and a spin-polarised core-hole run (32 atoms, 54 k-points): 3.6 min on 16 vCPUs (AMD EPYC).", "Together these used 10 vCPU-hours."]}}